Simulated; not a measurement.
{"formula": "ThIBr3", "space_group": "C2/m", "property": "effective masses", "method": {"name": "r²SCAN+rVV10 without spin–orbit coupling or phonons, as the bare bands' conductivity masses, averaged over each edge's carriers at 300 K", "program": "The DFT code and BoltzTraP2 26.3.1"}, "notes": ["The layers lie in the ab plane.", "A carrier's mass is the harmonic mean over directions.", "The distance to the next band is the least at one k-point, among the states within 0.1 eV of the edge.", "In reality an actinide's 5f bands are much changed by spin–orbit coupling and by correlation, which are left out, so the figures for any edge that is made of them are only a rough guide.", "Coordinates of k are in the reciprocal axes of the conventional cell.", "The remaining notes are on the crystal's structure and ground state.", "The gap of a halide in r²SCAN+rVV10 is typically 25 to 35% too narrow, by our tests.", "With spin–orbit coupling a gap in r²SCAN+rVV10 is usually too narrow, so it needn't be nearer the real one than the gap without."], "caution": "Some of these results are doubtful; see the notes after them.", "values": {"electron_mass_mₑ": 3.3, "electron_masses_by_direction_mₑ": {"at 9° from c": 1.6, "along b": 6.6, "at 9° from the normal to the bc plane": 7.2}, "electron_mass_within_layers_mₑ": 6.2, "electron_density_of_states_mass_mₑ": 3.6, "effective_density_of_conduction_states_at_300_K_per_cm3": 1.7e+20, "conduction_bottom_at": "zone-boundary point k = (1, 0, −0.5)", "distance_to_the_next_conduction_band_eV": 0.19, "hole_mass_mₑ": 1.5, "hole_masses_by_direction_mₑ": {"along b": 1.1, "at 2° from a": 1.2, "at 2° from the normal to the ab plane": 3.7}, "hole_mass_within_layers_mₑ": 1.1, "hole_density_of_states_mass_mₑ": 1.9, "effective_density_of_valence_states_at_300_K_per_cm3": 6.5e+19, "valence_top_at": "zone-boundary point k = (0, 0, 0.5)", "distance_to_the_next_valence_band_eV": 0.1}, "structure": {"cell": {"a": 11.595, "b": 8.987, "c": 7.436, "beta": 96.93}, "sites": [["Th", "4i", 0.2016, 0, 0.4307], ["I", "4i", 0.0643, 0, 0.7699], ["Br", "4i", 0.3362, 0, 0.1558], ["Br", "8j", 0.1358, 0.3096, 0.3368]], "relaxed_in": "r²SCAN+rVV10", "starting_structure": "a calculated one, made by putting other elements into a structure from the Materials Project or the Crystallography Open Database and relaxing it with the learned potential PET-OMat"}, "ground_state": {"method": "r²SCAN+rVV10", "program": "dft", "energy_above_hull_meV_per_atom": 41, "magnetic_order": "none"}, "notes_on_the_results": {"on_the_method": {"known_error": "We have no test on bands as narrow as its electrons', whose masses depend strongly on the functional, and whose real carriers often hop as small polarons."}}, "run_times": {"this_property": ["r²SCAN+rVV10 single point with band energies, 5 runs (10 atoms, 24 k-points): from 6 s (bands at 46 k-points) to 18 s (bands at 262 k-points) on 16 vCPUs, summing to 68 s.", "BoltzTraP2, band interpolation and Boltzmann transport (10 atoms, 10 bands, 562 irreducible k-points): 6 s on 4 vCPUs (AMD EPYC).", "Together these used 19 vCPU-minutes."]}}